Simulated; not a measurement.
{"formula": "Ag2ScAlTe4", "space_group": "I-4", "property": "piezoelectric response", "method": {"name": "r²SCAN+rVV10, from the Berry phases and stresses of strained cells, the Born charges and the vibrations at Γ, at 0 K, with the response to a field in r²SCAN", "program": "dft", "known_error": "In our tests of r²SCAN on three crystals like wurtzite, d₃₃ was 2 to 20% from the measured one, and a soft crystal's coefficients, or those whose electrons' and atoms' parts largely cancel, can be much further off."}, "notes": ["The coefficients are the independent ones of one domain, in Voigt's notation, with x along a and y in the plane of a and b. e is for a held strain, and d for a free crystal. Both change sign in the inverted crystal.", "The values leave out spin–orbit coupling.", "The remaining notes are on the crystal's structure and ground state.", "r²SCAN+rVV10 puts Cu's and Ag's filled d levels too high, so such a compound's gap is typically 0.6 to 1.1 eV too narrow, and can close."], "caution": "Some of these results are doubtful; see the notes after them.", "structure": {"cell": {"a": 6.351, "c": 12.629}, "sites": [["Ag", "2a", 0, 0, 0], ["Ag", "2c", 0, 0.5, 0.25], ["Sc", "2b", 0, 0, 0.5], ["Al", "2d", 0, 0.5, 0.75], ["Te", "8g", 0.2386, 0.2623, 0.63]], "relaxed_in": "r²SCAN+rVV10", "starting_structure": "a calculated one from the Alexandria database"}, "values": {"largest_longitudinal_e_C_per_m2": 0.07, "largest_longitudinal_d_pC_per_N": 3.7, "largest_shear_d_pC_per_N": 10.2, "size_of_hydrostatic_d_pC_per_N": 0.0, "largest_longitudinal_g_mV_m_per_N": 42.6, "largest_thickness_coupling_k2_percent": 0.1, "largest_shear_thickness_coupling_k2_percent": 0.6, "largest_clamped_film_e31f_C_per_m2": 0.13, "largest_harvesting_figure_GPa": 0.18, "e_C_per_m2": {"e14": 0.06, "e15": -0.04, "e31": -0.06, "e36": -0.03}, "d_pC_per_N": {"d14": 5.4, "d15": -3.6, "d31": -5.0, "d36": -1.9}, "elastic_constants_GPa": {"C11": 54.5, "C12": 41.7, "C13": 43.2, "C33": 59.3, "C44": 12.0, "C66": 14.8, "C16": -0.1}}, "ground_state": {"method": "r²SCAN+rVV10", "program": "dft", "energy_above_hull_meV_per_atom": 100, "magnetic_order": "none"}, "notes_on_the_results": {"notes": ["The longitudinal e is largest in size along (x, y, z) = (0.24, 0.78, 0.58), at +0.07 C/m². Of that, −0.34 comes from the electrons with the atoms held, and +0.41 from the atoms' shifts.", "A plate's most nearly longitudinal thickness vibration has a coupling k² of up to 0.1%, with the plate's normal along (x, y, z) = (0.22, 0.80, 0.55). Along it, the static permittivity with the cell held is 9.9, and the stiffness against stretching is 61 GPa. A shear thickness vibration's k² is up to 0.6%, with the normal along (x, y, z) = (0.47, 0.88, 0.00). Its motion is along (x, y, z) = (0.00, 0.00, 1.00), with an e of 0.08 C/m² in size and a stiffness at zero field of 12.0 GPa. The static permittivity along that normal is 9.7.", "In a film that its substrate holds in the plane, the transverse coefficient e₃₁,f, which is the charge on its faces for a stretch in the plane, is up to 0.13 C/m² in size, with the film's normal along (x, y, z) = (0.13, 0.78, 0.61). With that normal, e₃₁,f is −0.13 C/m² for a stretch along (x, y, z) = (0.76, 0.31, −0.57), against −0.03 for one across that. Of the −0.13, +0.30 comes from the electrons with the atoms held, and −0.43 from the atoms' shifts, to which the vibration at 237 cm⁻¹ (78% Sc and 21% Te, by kinetic energy) gives −0.23. The harvesting figure e₃₁,f²/ε is up to 0.18 GPa, with the normal along (x, y, z) = (0.13, 0.79, 0.60), where the film's relative permittivity is 9.9.", "In size, the largest longitudinal d is 3.7 pC/N, along (x, y, z) = (0.19, 0.79, 0.58). The largest voltage coefficient g of a plate with electrodes on its faces, which is d over the free crystal's permittivity, both along its normal, is 42.6 mV m/N, along (x, y, z) = (0.19, 0.80, 0.57). The largest shear coefficient of any cut is 10.2 pC/N in size, with the field along c, and the shear in the plane normal to the field. The crystal isn't polar, so an equal pressure on all sides gives no polarisation.", "No total e here reaches 0.1 C/m², and two programs' values can differ by 0.02 C/m², so e and the figures that follow from it are rough."]}, "run_times": {"this_property": ["r²SCAN+rVV10 finite-difference Γ-point phonons with their ground state (8 atoms, 75 k-points): 91 s on 16 vCPUs (Intel Xeon).", "r²SCAN DFPT permittivity and Born charges with their ground state (8 atoms, 75 k-points, further k-points of its own for the field's response): 23 s on 16 vCPUs (Intel Xeon).", "r²SCAN+rVV10 single point with Berry-phase polarisation (8 atoms, 6×6×6 k-mesh): 34 s on 4 vCPUs (Intel Xeon).", "r²SCAN+rVV10 single point with Berry-phase polarisation, 4 runs (8 atoms, 6×6×6 k-mesh): 16 to 30 s each on 16 vCPUs (Intel Xeon), summing to 90 s.", "Together these used 57 vCPU-minutes."]}}